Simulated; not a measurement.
{"formula": "CdInSbTe", "space_group": "R3m", "property": "band gap", "method": {"name": "HSE06, without phonons or spin–orbit coupling, but for the values that name the coupling", "program": "dft"}, "notes": ["The change that spin–orbit coupling makes to the gap is from HSE06 made self-consistent with it.", "In our tests on 16 gaps under 4 eV, HSE06 with the coupling was 0.2 eV narrower than measured on average, and it can be 1 eV narrower in an ionic crystal.", "The remaining notes are on the crystal's structure and ground state.", "The ground state's two gaps alone don't show whether spin–orbit coupling has inverted the bands."], "structure": {"cell": {"a": 4.605, "c": 22.667}, "sites": [["Cd", "3a", 0, 0, 0], ["In", "3a", 0, 0, 0.4961], ["Sb", "3a", 0, 0, 0.123], ["Te", "3a", 0, 0, 0.6218]], "relaxed_in": "r²SCAN+rVV10", "starting_structure": "a calculated one, made by putting other elements into a structure from the Materials Project or the Crystallography Open Database and relaxing it with the learned potential PET-OMat"}, "values": {"band_gap_eV": 0.82, "gap_type": "direct", "valence_top_at": "Γ", "conduction_bottom_at": "Γ", "least_direct_gap_eV": 0.82, "band_gap_with_spin_orbit_eV": 0.55, "least_direct_gap_with_spin_orbit_eV": 0.55}, "ground_state": {"method": "r²SCAN+rVV10", "program": "dft", "energy_above_hull_meV_per_atom": 17, "band_gap_eV": 0.52, "band_gap_with_spin_orbit_eV": 0.29, "magnetic_order": "none"}, "notes_on_the_results": {"on_the_method": {"known_error": "In our tests on 27 semiconductors to which it gave under 1 eV, HSE06 missed the measured gap by 0.2 eV on average."}}, "run_times": {"this_property": ["HSE06 single point (4 atoms, 108 k-points): 15 s on 16 vCPUs (AMD EPYC).", "HSE06+SOC single point (4 atoms, 108 k-points): 68 s on 16 vCPUs (AMD EPYC).", "HSE06+SOC single point with band energies (4 atoms, 108 k-points, bands at 3 k-points): 2.1 min on 16 vCPUs (AMD EPYC).", "Together these used 56 vCPU-minutes."]}}